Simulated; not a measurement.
{"material": "amorphous SiO₂/largely crystalline HfO₂ with an oxide layer of 75% V and 25% Sr", "family": "dipole layers between amorphous silica and largely crystalline hafnia", "design": {"dopant": "V", "codopant": "Sr", "share": 25}, "added_cations_1e14_per_cm2": {"Sr": 1.81, "V": 5.44}, "method": "Learned potentials made this structure. NEP89 quenched the two films, and PET-MAD relaxed them, and then, with every mass set to 25 u, melted the middle of the stack at 5000 K, held it at 3200 K for 4.5 ps, cooled it to 1400 K in 9 ps and then to 100 K, and relaxed it. r²SCAN at 500 eV (PAW, Γ point, dipole correction) then relaxed it for up to 12 steps, towards 0.12 eV/Å. Atoms tagged 0 stayed where the potentials put them, and those tagged 2 moved as one body. The undoped stacks' and crystalline oxides' values were calculated beforehand in the DFT code, with the same PAW files. A threshold shift is the vacuum step of a blank, which is the same stack with a layer of HfO₂, less this stack's.", "check_against_measurements": "This method missed its check: for six elements, differences between mean shifts were 0.32 V off, where 0.25 was allowed and predicting no change gives 0.44. That supports a large change's direction, and not its size. The other quantities are unchecked. Measured with Sr alone, in other stacks: the most negative of five caps of unknown dose (Kirsch et al., Applied Physics Letters, 2008), whose shifts were 0.25 to 0.6 V in size (Sivasubramani et al., VLSI Symposium 2007). No measured shift was compared for V.", "limits": "There is no silicon channel, gate metal or fixed charge, and the layer was put at the interface by hand. The potentials have no explicit long-range electrostatics. PET-MAD's energies favour large dipoles more than r²SCAN's do, so it probably exaggerates differences between layers. The slab's free faces can set its gap. The melt's height is fixed by an assumed volume for each oxide, which the added thickness mostly repeats.", "note": "This is one small glass. Its step scatters from glass to glass by 0.6 to 1.2 V, depending on the layer, so only the mean of many is a prediction. A state's shares are as the DFT code divides it among the atoms, and another division would give other shares.", "zero_of_the_shifts": "The blank only adds HfO₂ to HfO₂, which should shift nothing, yet its vacuum step lies 0.26 ± 0.05 V from that of the stack with no layer, for an unknown cause. So the zero of these shifts is unsure by about that much, and those from the blank were mostly more negative than the measured ones.", "threshold_shift_of_all_cells_V": {"mean": -0.378, "standard_error": 0.071, "cells": 126, "mean_from_the_stack_with_no_layer": -0.111}, "r2SCAN": {"vacuum_step_hafnia_less_silica_eV": -1.172, "slab_gap_eV": 1.796, "highest_filled_state_shares": {"Si": 0.04, "O": 0.95, "Hf": 0.0, "V": 0.0, "Sr": 0.01}, "lowest_empty_state_shares": {"Si": 0.0, "O": 0.24, "Hf": 0.01, "V": 0.74, "Sr": 0.0}, "threshold_shift_V": -0.444, "largest_force_left_eV_per_angstrom": 0.092, "dopants": {"Sr": {"effective_coordination_number": 5.5, "oxygen_bond_angstrom": 2.509, "share_of_its_oxygens_on_Si": 0.29, "share_of_its_oxygens_on_Hf": 0.5}, "V": {"effective_coordination_number": 3.73, "oxygen_bond_angstrom": 1.713, "share_of_its_oxygens_on_Si": 0.24, "share_of_its_oxygens_on_Hf": 0.38}}, "Si_O_Si_bridges": 45, "oxygens_on_one_Si": 6, "O_O_bonds": 0}, "structure_from_the_learned_potentials": {"cell_angstrom": [10.5, 10.5, 30.0], "elements": "Si O Si O O O O O O Si O O O O Si Si O Si O Si O O O O Si O Si Si O O Si O O Si Si Si O O O Si O Si O O O Si Si Si Si O O O O O O O O O O O Si Si O O Si O O Si O O O O Hf O O O O O O O O O O O Hf Hf Hf O Hf O O O O O Hf Hf O O Hf O Hf O O O Hf O O O O Hf Hf O O Hf O O O O Hf Hf O O Hf Hf O O Hf O O Hf O O O Hf Hf O O O Hf O Hf O Hf O V O V O O V V O O O O O V O Sr O O O O O O O O Sr V", "tags": "1110101011001010111000011000011000001001101011011110011011100010000111001111212221121112122211122121222212112221222121112112111221111221122122221111111111111111111111111", "positions_angstrom": [[7.26, 10.379, 11.735], [10.288, 0.922, 10.355], [2.102, 4.108, 14.608], [9.895, 1.526, 6.387], [6.067, 0.982, 11.823], [2.95, 8.216, 5.664], [0.966, 5.199, 14.243], [3.954, 6.67, 9.089], [9.519, 2.975, 11.883], [9.851, 1.397, 11.855], [7.539, 0.433, 5.618], [5.524, 9.154, 5.589], [0.631, 6.858, 12.167], [8.316, 4.594, 8.03], [10.386, 6.164, 13.505], [4.426, 3.384, 8.912], [3.427, 1.103, 12.129], [7.154, 4.837, 9.154], [1.786, 2.491, 10.695], [0.412, 2.685, 6.929], [1.203, 8.597, 7.576], [1.874, 0.763, 8.554], [1.94, 2.366, 6.513], [6.683, 6.371, 9.428], [5.29, 6.927, 10.076], [10.326, 4.081, 6.364], [7.068, 9.426, 6.06], [8.041, 10.284, 8.659], [0.317, 2.795, 8.558], [5.365, 8.525, 10.134], [2.097, 2.034, 12.222], [9.375, 7.399, 7.61], [2.1, 6.208, 7.159], [9.219, 7.242, 5.992], [4.06, 9.236, 6.319], [2.875, 1.327, 7.364], [2.28, 3.217, 13.26], [3.12, 4.274, 8.584], [8.546, 5.795, 5.667], [8.936, 4.449, 11.511], [6.888, 9.016, 12.519], [1.636, 7.568, 6.386], [3.56, 4.727, 14.946], [5.764, 4.244, 8.559], [7.583, 4.227, 10.629], [4.682, 1.312, 11.041], [8.265, 1.59, 6.495], [4.077, 9.284, 9.464], [0.346, 6.553, 10.571], [4.608, 2.833, 10.453], [7.662, 10.127, 10.193], [0.289, 7.352, 5.459], [3.415, 0.221, 6.32], [9.794, 5.349, 10.473], [2.712, 8.979, 10.208], [9.588, 9.929, 8.323], [9.108, 5.309, 12.912], [4.514, 0.324, 9.803], [8.636, 0.504, 12.406], [7.849, 1.303, 8.074], [10.303, 8.498, 8.373], [2.657, 5.803, 8.633], [1.616, 5.985, 9.82], [7.112, 9.356, 7.692], [8.732, 4.411, 6.486], [4.313, 8.902, 7.87], [8.168, 8.371, 5.458], [0.958, 1.698, 9.527], [0.779, 1.118, 12.68], [10.397, 7.966, 9.918], [4.19, 2.051, 8.01], [7.878, 3.098, 5.993], [6.037, 7.171, 20.391], [2.16, 0.521, 15.52], [1.674, 1.003, 18.223], [0.761, 0.622, 20.72], [0.697, 4.217, 24.541], [10.226, 1.331, 16.196], [4.198, 4.218, 24.541], [0.698, 9.466, 24.542], [9.45, 1.808, 22.532], [4.28, 3.247, 20.678], [2.481, 3.446, 18.881], [7.698, 9.465, 24.541], [7.727, 9.81, 19.36], [6.092, 7.255, 16.726], [5.88, 1.965, 20.447], [4.199, 9.466, 24.541], [0.781, 4.702, 19.286], [5.949, 9.783, 22.722], [5.947, 1.81, 22.532], [9.449, 9.783, 22.721], [7.644, 5.912, 20.842], [4.506, 8.387, 16.895], [4.406, 9.478, 18.522], [2.447, 8.316, 24.112], [4.195, 7.026, 24.479], [7.634, 8.441, 20.81], [9.449, 3.066, 24.114], [1.721, 3.2, 15.915], [4.199, 5.651, 23.011], [7.7, 4.216, 24.542], [7.701, 7.024, 24.482], [4.2, 1.776, 24.488], [0.551, 9.718, 18.937], [2.448, 4.535, 22.723], [8.434, 3.322, 16.319], [4.366, 8.392, 20.322], [9.449, 4.53, 22.719], [5.949, 3.066, 24.115], [9.449, 8.315, 24.113], [5.956, 0.458, 19.063], [0.698, 7.024, 24.485], [4.2, 0.404, 23.016], [2.443, 7.062, 22.528], [6.354, 8.447, 18.579], [0.699, 1.775, 24.487], [5.615, 6.01, 18.651], [9.406, 7.178, 20.443], [2.495, 7.444, 20.393], [2.45, 1.813, 22.533], [7.628, 2.998, 20.17], [2.397, 1.956, 20.359], [2.448, 3.068, 24.116], [4.004, 0.728, 20.758], [0.785, 5.902, 20.928], [4.096, 4.676, 19.279], [5.95, 4.533, 22.723], [5.949, 7.059, 22.53], [9.406, 2.032, 20.379], [4.238, 5.91, 20.895], [0.684, 8.382, 20.522], [9.787, 3.067, 18.458], [7.7, 0.401, 23.014], [0.698, 5.653, 23.012], [9.32, 0.628, 18.854], [0.133, 6.359, 16.822], [7.698, 1.774, 24.484], [0.7, 0.403, 23.015], [0.614, 3.207, 20.652], [7.701, 5.65, 23.012], [9.452, 7.058, 22.53], [5.948, 8.316, 24.111], [2.45, 9.787, 22.724], [1.481, 1.524, 16.529], [8.093, 7.509, 16.591], [9.86, 7.652, 16.275], [6.015, 4.273, 13.68], [2.47, 5.97, 18.98], [8.994, 2.071, 17.161], [5.579, 7.855, 12.976], [5.467, 2.569, 15.738], [0.172, 9.037, 16.903], [2.455, 8.965, 18.857], [5.292, 6.561, 11.698], [6.043, 5.258, 16.241], [5.29, 4.24, 15.078], [9.298, 8.586, 18.951], [1.967, 9.155, 12.344], [7.393, 1.134, 17.115], [9.624, 5.777, 19.052], [4.189, 8.681, 13.103], [4.36, 0.714, 17.213], [5.939, 7.352, 14.551], [10.042, 7.427, 14.44], [5.493, 3.035, 18.406], [7.739, 0.626, 20.939], [7.685, 4.682, 18.38], [5.683, 1.725, 17.245]]}, "structure_after_r2SCAN": {"cell_angstrom": [10.5, 10.5, 30.0], "elements": "Si O Si O O O O O O Si O O O O Si Si O Si O Si O O O O Si O Si Si O O Si O O Si Si Si O O O Si O Si O O O Si Si Si Si O O O O O O O O O O O Si Si O O Si O O Si O O O O Hf O O O O O O O O O O O Hf Hf Hf O Hf O O O O O Hf Hf O O Hf O Hf O O O Hf O O O O Hf Hf O O Hf O O O O Hf Hf O O Hf Hf O O Hf O O Hf O O O Hf Hf O O O Hf O Hf O Hf O V O V O O V V O O O O O V O Sr O O O O O O O O Sr V", "tags": "1110101011001010111000011000011000001001101011011110011011100010000111001111212221121112122211122121222212112221222121112112111221111221122122221111111111111111111111111", "positions_angstrom": [[7.295, 10.412, 11.732], [10.31, 0.896, 10.345], [1.904, 3.991, 14.495], [9.895, 1.526, 6.387], [6.092, 1.001, 11.822], [2.95, 8.216, 5.664], [0.759, 5.072, 14.18], [3.954, 6.67, 9.089], [9.526, 2.985, 11.777], [9.871, 1.417, 11.826], [7.539, 0.433, 5.618], [5.524, 9.154, 5.589], [0.565, 6.796, 12.155], [8.316, 4.594, 8.03], [10.241, 6.081, 13.424], [4.426, 3.384, 8.912], [3.448, 1.123, 12.111], [7.144, 4.854, 9.114], [1.819, 2.494, 10.622], [0.412, 2.685, 6.929], [1.203, 8.597, 7.576], [1.874, 0.763, 8.554], [1.94, 2.366, 6.513], [6.71, 6.406, 9.328], [5.312, 6.928, 9.983], [10.326, 4.081, 6.364], [7.068, 9.426, 6.06], [8.041, 10.284, 8.659], [0.317, 2.795, 8.558], [5.374, 8.524, 10.122], [2.128, 2.066, 12.143], [9.375, 7.399, 7.61], [2.1, 6.208, 7.159], [9.219, 7.242, 5.992], [4.06, 9.236, 6.319], [2.875, 1.327, 7.364], [2.318, 3.331, 13.076], [3.12, 4.274, 8.584], [8.546, 5.795, 5.667], [8.892, 4.43, 11.416], [6.943, 9.024, 12.471], [1.636, 7.568, 6.386], [3.283, 4.596, 15.098], [5.764, 4.244, 8.559], [7.529, 4.22, 10.576], [4.708, 1.319, 11.035], [8.265, 1.59, 6.495], [4.068, 9.291, 9.476], [0.323, 6.537, 10.547], [4.624, 2.835, 10.443], [7.678, 10.148, 10.192], [0.289, 7.352, 5.459], [3.415, 0.221, 6.32], [9.763, 5.343, 10.4], [2.713, 9.001, 10.24], [9.588, 9.929, 8.323], [8.96, 5.274, 12.811], [4.539, 0.323, 9.801], [8.661, 0.538, 12.408], [7.849, 1.303, 8.074], [10.303, 8.498, 8.373], [2.657, 5.803, 8.633], [1.616, 5.99, 9.818], [7.112, 9.356, 7.692], [8.732, 4.411, 6.486], [4.313, 8.902, 7.87], [8.168, 8.371, 5.458], [0.955, 1.688, 9.508], [0.8, 1.196, 12.644], [10.386, 7.961, 9.913], [4.19, 2.051, 8.01], [7.878, 3.098, 5.993], [5.708, 6.884, 19.836], [1.934, 0.137, 14.974], [1.38, 0.719, 17.698], [0.431, 0.358, 20.179], [0.347, 3.927, 23.95], [9.968, 0.939, 15.573], [3.848, 3.928, 23.95], [0.348, 9.176, 23.951], [9.1, 1.518, 21.941], [3.934, 2.964, 20.1], [2.152, 3.191, 18.304], [7.348, 9.175, 23.95], [7.427, 9.515, 18.806], [5.793, 6.973, 16.316], [5.536, 1.684, 19.86], [3.849, 9.176, 23.95], [0.453, 4.485, 18.635], [5.599, 9.493, 22.131], [5.597, 1.52, 21.941], [9.099, 9.493, 22.13], [7.27, 5.62, 20.281], [4.156, 8.071, 16.429], [4.066, 9.219, 18.01], [2.098, 8.026, 23.521], [3.845, 6.736, 23.888], [7.339, 8.151, 20.248], [9.099, 2.776, 23.523], [1.417, 2.838, 15.535], [3.849, 5.361, 22.42], [7.35, 3.927, 23.951], [7.351, 6.734, 23.891], [3.85, 1.486, 23.897], [0.236, 9.462, 18.483], [2.098, 4.245, 22.132], [8.291, 3.045, 15.461], [4.045, 8.108, 19.784], [9.099, 4.24, 22.128], [5.599, 2.776, 23.524], [9.099, 8.025, 23.522], [5.686, 0.204, 18.428], [0.348, 6.734, 23.894], [3.85, 0.114, 22.425], [2.093, 6.772, 21.937], [6.022, 8.188, 18.068], [0.349, 1.485, 23.896], [5.294, 5.711, 18.075], [9.061, 6.853, 19.875], [2.164, 7.166, 19.83], [2.1, 1.523, 21.942], [7.276, 2.718, 19.583], [2.059, 1.706, 19.761], [2.098, 2.778, 23.525], [3.671, 0.438, 20.092], [0.471, 5.618, 20.312], [3.753, 4.402, 18.7], [5.6, 4.244, 22.132], [5.599, 6.769, 21.939], [9.049, 1.759, 19.779], [3.902, 5.626, 20.312], [0.326, 8.087, 20.003], [9.368, 2.749, 17.768], [7.35, 0.111, 22.423], [0.348, 5.363, 22.421], [9.015, 0.294, 18.332], [-0.017, 6.172, 16.686], [7.349, 1.484, 23.893], [0.35, 0.113, 22.424], [0.24, 2.931, 19.961], [7.351, 5.36, 22.421], [9.102, 6.769, 21.939], [5.598, 8.026, 23.52], [2.1, 9.497, 22.133], [1.178, 1.118, 15.982], [7.824, 7.122, 16.293], [9.595, 7.435, 16.17], [5.322, 4.136, 13.16], [2.169, 5.718, 18.396], [8.701, 1.825, 16.413], [5.575, 7.877, 12.733], [5.16, 2.304, 15.187], [-0.028, 8.889, 16.475], [2.129, 8.706, 18.368], [5.297, 6.509, 11.573], [5.961, 4.982, 15.669], [4.958, 4.015, 14.688], [8.991, 8.221, 18.329], [1.942, 9.189, 12.435], [7.102, 0.966, 16.512], [9.184, 5.364, 18.586], [4.215, 8.742, 12.893], [4.033, 0.423, 16.643], [5.847, 7.229, 14.248], [9.803, 7.294, 14.362], [5.133, 2.752, 17.824], [7.374, 0.343, 20.357], [7.336, 4.329, 17.728], [5.356, 1.432, 16.688]]}, "run_times": ["melt and quench of 2 cells with the learned potential PET-MAD, 64 runs (169 atoms): 2,301 to 7,429 s each on 4 vCPUs (AMD EPYC, Intel Xeon).", "r²SCAN relaxation, 128 runs (169 atoms): 111 to 795 s each on 16 vCPUs (AMD EPYC, Intel Xeon).", "HSE06 single point, 4 runs (169 atoms): 723 to 1,147 s each on 16 vCPUs (AMD EPYC, Intel Xeon)."]}